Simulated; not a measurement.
{"formula": "KCd4Sb3", "space_group": "R-3m", "property": "relaxed structure and formation energy", "method": {"name": "r²SCAN+rVV10", "program": "dft"}, "notes": ["A learned potential took the relaxation's first steps, and DFT finished it. No distortion of lower symmetry was looked for, except any that an order of spins or orbitals brings, so the crystal may be unstable against one.", "The values with spin–orbit coupling rest on a further run, with no atom moved. All the others leave it out.", "The hull is built from a list of measured and predicted phases of these elements, in the same method. Most of those were relaxed by a learned potential and then loosely by DFT, which in a few left the potential's cell as it was.", "A label such as Cd1 counts that element's sites, in the structure's order.", "The formation energy is relative to bcc K, hcp Cd and rhombohedral Sb.", "Our list of phases has no other structure of this formula, so none was compared."], "caution": "Some of these results are doubtful; see the notes after them.", "values": {"formation_energy_eV_per_atom": -0.243, "energy_above_hull_meV_per_atom": 0, "cohesive_energy_eV_per_atom": 2.07, "band_gap_eV": 0.0, "states_at_fermi_level_per_eV_per_atom": 0.03, "unenhanced_sommerfeld_coefficient_mJ_per_K2_per_mol_of_atoms": 0.07, "density_g_per_cm3": 5.82, "volume_Å3_per_atom": 30.44, "magnetic_order": "none", "formation_energy_with_spin_orbit_eV_per_atom": -0.243, "band_gap_with_spin_orbit_eV": 0.0, "states_at_fermi_level_with_spin_orbit_per_eV_per_atom": 0.04, "dimensions_of_bonding": 3, "is_polar": false, "nearest_neighbours_Å": {"Cd–Sb": 2.81, "K–Sb": 3.54}, "neighbours": {"K": "6 Sb at 3.54 Å and 6 Cd at 4.02 Å", "Cd1": "4 Sb (1 at 2.81 and 3 at 2.99 Å) and 6 Cd (3 at 3.45 and 3 at 3.64 Å)", "Cd2": "4 Sb (3 at 2.83 and 1 at 3.30 Å), 3 Cd at 3.45 Å and 3 K at 4.02 Å", "Sb1": "8 Cd (6 at 2.99 and 2 at 3.30 Å) [cube]", "Sb2": "4 Cd (1 at 2.81 and 3 at 2.83 Å) and 3 K at 3.54 Å"}, "lowest_mixture_of_other_formulas": [{"formula": "CdSb", "space_group": "Pbca", "share_of_atoms": 0.5, "formation_energy_eV_per_atom": -0.082, "structure_is_from": "the Materials Project"}, {"formula": "KCdSb", "space_group": "Pnma", "share_of_atoms": 0.375, "formation_energy_eV_per_atom": -0.52, "structure_is_by_analogy": true}, {"formula": "Cd", "share_of_atoms": 0.125}], "energy_above_that_mixture_meV_per_atom": -7}, "structure": {"cell": {"a": 4.744, "c": 37.484}, "sites": [["K", "3a", 0, 0, 0], ["Cd", "6c", 0, 0, 0.1987], ["Cd", "6c", 0, 0, 0.412], ["Sb", "3b", 0, 0, 0.5], ["Sb", "6c", 0, 0, 0.2736]], "relaxed_in": "r²SCAN+rVV10", "before_relaxation": {"source": "a guess, made by putting other elements into another crystal's structure, and relaxing or resizing it with learned potentials", "space_group": "R-3m", "cell": {"a": 4.771, "c": 37.88}, "sites": [["K", "3a", 0, 0, 0], ["Cd", "6c", 0, 0, 0.1979], ["Cd", "6c", 0, 0, 0.4119], ["Sb", "3b", 0, 0, 0.5], ["Sb", "6c", 0, 0, 0.273]]}}, "notes_on_the_results": {"notes": ["The states at the Fermi level are averaged over about 0.1 eV. Its bands overlap so little that this average may be what gives it most of them, so they and the Sommerfeld coefficient are only rough.", "The relaxed crystal is itself among the listed phases, one built by analogy with a form of KCd₄As₃.", "No lower state came from starting with parallel spins.", "It has no gap, as the valence and conduction bands overlap, by at least 0.10 eV.", "With spin–orbit coupling any gap is at most 0.04 eV.", "Its bands, in r²SCAN+rVV10, touch or overlap only slightly, and that functional can close a real gap."], "on_the_method": {"known_error": "On compounds with a large volume per atom in our tests, it missed measured formation enthalpies by 0.06 eV per atom and volumes by 1.7% on average. Its competing phases and elements may have used any of our builds. Put on one zero, their energies agreed within 0.13 meV per atom in nine of ten, but about one magnetic run in fifty ended in another state."}}, "run_times": {"relaxation_and_ground_state": ["The learned potential PET-MAD, first guess at the structure, which DFT may not use (8 atoms): 14 s on 4 vCPUs (AMD EPYC).", "r²SCAN+rVV10 single point, 5 runs (8 atoms): from 10 s (49 k-points, spin-polarised) to 21 s (432 k-points) on 4 vCPUs (Intel Xeon), summing to 78 s.", "r²SCAN+rVV10 relaxation (8 atoms, 169 k-points, 5 steps): 9 s on 16 vCPUs (Intel Xeon).", "r²SCAN+rVV10 single point with band energies, 2 runs (8 atoms, 242 k-points): 14 s (bands at 104 k-points) and 39 s (bands at 391 k-points) on 16 vCPUs (Intel Xeon).", "r²SCAN+rVV10 single point with band energies, 2 runs (8 atoms, 242 k-points): 23 s (bands at 18 k-points) and 27 s (bands at 25 k-points) on 4 vCPUs (Intel Xeon).", "r²SCAN+rVV10 single point with density of states (8 atoms, 100 k-points, 800-point k-mesh for the density of states): 9 s on 16 vCPUs (Intel Xeon).", "r²SCAN+rVV10+SOC single point with density of states (8 atoms, 100 k-points, 800-point k-mesh for the density of states): 1.8 min on 16 vCPUs (Intel Xeon).", "r²SCAN+rVV10+SOC single point with band energies (8 atoms, 100 k-points, bands at 10 k-points): 12 s on 16 vCPUs (Intel Xeon).", "Together these used 61 vCPU-minutes."]}}